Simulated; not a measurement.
{"formula": "La2Rh3ZnSi4", "space_group": "P-4m2", "property": "electric field gradients and quadrupole couplings", "method": {"name": "r²SCAN", "program": "dft", "known_error": "In our tests on 74 crystals, 83 quadrupole couplings of various elements lay typically 10% from the measured ones, and within 25% four times in five, though small ones can be far off."}, "notes": ["The gradients are for atoms at rest. Vzz is the tensor's principal value of largest size. A coupling is the size of eQVzz/h, for the isotope's tabulated quadrupole moment Q (Stone, IAEA, INDC(NDS)-0833, 2021). A site's number counts its element's sites in the structure's order."], "caution": "Some of these results are doubtful; see the notes after them.", "values": {"sites": {"La": {"Vzz_1e21_V_per_m2": 6.62, "asymmetry": 0.66, "Vzz_axis": "along c", "isotope": "139La", "quadrupole_coupling_size_MHz": 33.0, "highest_NQR_line_MHz": 6.74}, "Rh1": {"Vzz_1e21_V_per_m2": -0.72, "asymmetry": 0.0}, "Rh2": {"Vzz_1e21_V_per_m2": 1.03, "asymmetry": 0.04}, "Zn": {"Vzz_1e21_V_per_m2": -1.47, "asymmetry": 0.0, "isotope": "67Zn", "quadrupole_coupling_size_MHz": 4.34, "highest_NQR_line_MHz": 1.3}, "Si1": {"Vzz_1e21_V_per_m2": -2.59, "asymmetry": 0.0}, "Si2": {"Vzz_1e21_V_per_m2": -2.25, "asymmetry": 0.0}, "Si3": {"Vzz_1e21_V_per_m2": 0.7, "asymmetry": 0.81}}}, "structure": {"cell": {"a": 4.231, "c": 9.965}, "sites": [["La", "2g", 0, 0.5, 0.2533], ["Rh", "1a", 0, 0, 0], ["Rh", "2g", 0, 0.5, 0.62], ["Zn", "1b", 0.5, 0.5, 0], ["Si", "1c", 0.5, 0.5, 0.5], ["Si", "1d", 0, 0, 0.5], ["Si", "2g", 0, 0.5, 0.8638]], "relaxed_in": "r²SCAN", "starting_structure": "a calculated one from the Alexandria database"}, "ground_state": {"method": "r²SCAN", "program": "dft", "energy_above_hull_meV_per_atom": 64, "magnetic_order": "none"}, "notes_on_the_results": {"notes": ["At Rh1, Rh2, Zn, Si1, Si2 and Si3, a coarser mesh of k-points may change the gradient by up to a quarter, or by 0.04 × 10²¹ V/m² where it is small.", "Where the asymmetry is near 1, Vzz's sign and axis say little."]}, "run_times": {"this_property": ["r²SCAN single point with electric field gradients (10 atoms, 2,250 k-points): 25 s on 16 vCPUs (AMD EPYC).", "r²SCAN single point with electric field gradients (10 atoms, 1,024 k-points): 44 s on 4 vCPUs (AMD EPYC).", "Together these used 9.6 vCPU-minutes."]}}